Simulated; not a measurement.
{"formula": "AgVF6", "space_group": "C2/m", "property": "dielectric response", "method": {"name": "r²SCAN perturbation theory, at 0 K", "program": "dft", "known_error": "In our tests against measurements, in r²SCAN, electronic permittivities under 5, in transition metals' compounds, were typically 10% off (4 crystals)."}, "notes": ["In our tests on crystals that have gaps under 1.5 eV and no Pb or Bi, the electronic permittivity was up to 40% off.", "The indices and the reflectance, at normal incidence, hold well below the gap and above the vibrations, and the polarisability is by Clausius and Mossotti's relation. A single permittivity is a mean over directions, and the single index and the reflectance follow from the mean electronic permittivity. The principal indices are listed lowest first, and the birefringence is their spread.", "Tensors have x along a and y in the plane of a and b, and a Born tensor is that of the atom at its site's listed position, with a row for each direction of the field. An element's sites are numbered in the structure's order.", "The listed frequencies are harmonic, at Γ and transverse, with each degenerate set given once, and a negative one is imaginary. Stability away from Γ wasn't calculated.", "The remaining notes are on the crystal's structure and ground state.", "r²SCAN puts Cu's and Ag's filled d levels too high, so such a compound's gap is typically 1 to 2 eV too narrow, and can close."], "caution": "Some of these results are doubtful; see the notes after them.", "values": {"static_permittivity": null, "electronic_permittivity": 4.2, "ionic_permittivity": null, "refractive_index": 2.05, "principal_refractive_indices": [1.91, 2.106, 2.128], "birefringence": 0.218, "reflectance_below_the_gap": 0.119, "electronic_polarisability_Å3_per_formula_unit": 14.2, "static_permittivity_tensor": null, "electronic_permittivity_tensor": [[3.91, 0, 0.4], [0, 4.44, 0], [0.4, 0, 4.27]], "born_charges_e": [{"site": "Ag", "mean": 1.16, "tensor": [[1.15, 0, 0.09], [0, 1.25, 0], [-0.13, 0, 1.08]]}, {"site": "V", "mean": 5.7, "tensor": [[5.69, 0, -0.07], [0, 5.98, 0], [0.21, 0, 5.43]]}, {"site": "F1", "mean": -1.11, "tensor": [[-2.15, 0, -0.24], [0, -0.54, 0], [-0.41, 0, -0.65]]}, {"site": "F2", "mean": -1.16, "tensor": [[-0.64, -0.19, 0.12], [-0.3, -1.54, 0.84], [0.19, 0.96, -1.31]]}], "infrared_active_frequencies_cm-1": [79, 90, 105, 140, 186, 186, 292, 294, 322, 608, 625, 627], "permittivity_that_each_adds": null, "other_optical_frequencies_cm-1": [-32, 87, 125, 308, 321, 322, 518, 522, 640], "highest_polar_longitudinal_frequency_cm-1": 717}, "structure": {"cell": {"a": 8.079, "b": 6.165, "c": 5.184, "beta": 116.81}, "sites": [["Ag", "2a", 0, 0, 0], ["V", "2d", 0, 0.5, 0.5], ["F", "4i", 0.271, 0, 0.4714], ["F", "8j", 0.0702, 0.2954, 0.7736]], "relaxed_in": "r²SCAN", "starting_structure": "a calculated one, made by putting other elements into a structure from the Materials Project or the Crystallography Open Database and relaxing it with the learned potential PET-OMat"}, "ground_state": {"method": "r²SCAN", "program": "dft", "energy_above_hull_meV_per_atom": 9, "magnetic_order": "none"}, "notes_on_the_results": {"notes": ["The least direct gap is only 1.10 eV in r²SCAN, whose gaps are usually too narrow, so the electronic permittivity and the figures that grow with it may be too large. In our tests r²SCAN's ε∞ was 7% above measurement in GaAs, but 29% in Cu₂O, whose band edge has d states.", "The static permittivity is too unsure to count as a result. A vibration at Γ is imaginary, at 32i cm⁻¹, so in r²SCAN the crystal would distort, unless zero-point motion or heat holds it. The ions' response holds only at a minimum. Moving the atoms along the vibration at 32i cm⁻¹ would lower the space group to P-1. As calculated, the static permittivity would be 7.86 along b, and from 7.01 to 8.68 in the plane of a and c, with a mean of 7.85.", "The lowest optical vibration's kinetic energy is 100% F, and the highest one's 100% F.", "By site, the lowest vibration's kinetic energy is 92% F2.", "The structure's symmetry forbids piezoelectricity.", "The remaining notes are on the crystal's structure and ground state.", "The crystal's relaxation moved far from the starting structure.", "The crystal lies 9 meV per atom above another structure of this formula, one from Alexandria in space group R-3."]}, "run_times": {"this_property": ["r²SCAN DFPT Γ-point phonons, permittivity and Born charges with their ground state (8 atoms, 6×6×6 k-mesh, further k-points of its own for the field's response): 2.3 min on 4 vCPUs (AMD EPYC)."]}}